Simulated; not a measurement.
{"formula": "C8H14O12Sr2", "space_group": "P2_1/c", "property": "spin–orbit splittings at the band edges", "method": {"name": "r²SCAN with spin–orbit coupling", "program": "dft", "known_error": "In our tests on 11 semiconductors with no atom heavier than tellurium, r²SCAN's split-off energies were typically 5% under the measured ones (in Carrier and Wei, arXiv:cond-mat/0403409), while its gaps are usually too narrow, and its spin splittings have had only one test against measurement (Sakano et al., arXiv:1205.3005)."}, "notes": ["The bands, and so the gap, were made self-consistent with spin–orbit coupling, with no atom moved.", "The crystal has an inversion, which with time reversal keeps every level twofold, so no band's spins are split.", "Coordinates of k are in the reciprocal axes of the conventional cell.", "The remaining notes are on the crystal's structure and ground state.", "The gap in r²SCAN+rVV10 is typically 20 to 30% too narrow, by our tests."], "values": {"r²SCAN_gap_without_the_coupling_eV": 5.3, "r²SCAN_gap_with_the_coupling_eV": 5.3, "valence_top_at": "zone-boundary point k = (0, 0.5, 0.5)", "conduction_bottom_at": "zone-boundary point k = (0.5, 0, 0)", "valence_spin_splitting_meV": 0, "valence_spin_splitting_coefficient_α_eV_Å": 0, "conduction_spin_splitting_meV": 0, "conduction_spin_splitting_coefficient_α_eV_Å": 0}, "structure": {"cell": {"a": 8.65, "b": 7.818, "c": 12.56, "beta": 127.55}, "sites": [["Sr", "4e", 0.1131, 0.0436, 0.3925], ["H", "4e", 0.0179, 0.573, 0.6196], ["H", "4e", 0.302, 0.6285, 0.609], ["H", "4e", 0.2901, 0.673, 0.3041], ["H", "4e", 0.3349, 0.0933, 0.1156], ["H", "4e", 0.3234, 0.5457, 0.2232], ["H", "4e", 0.3438, 0.1206, 0.8908], ["H", "4e", 0.4785, 0.2355, 0.5005], ["C", "4e", 0.0251, 0.1967, 0.0991], ["C", "4e", 0.0628, 0.016, 0.076], ["C", "4e", 0.2807, 0.5086, 0.6444], ["C", "4e", 0.4096, 0.5274, 0.7963], ["O", "4e", 0.015, 0.7208, 0.3208], ["O", "4e", 0.0305, 0.1835, 0.5342], ["O", "4e", 0.265, 0.5559, 0.2706], ["O", "4e", 0.3367, 0.5959, 0.848], ["O", "4e", 0.3481, 0.2161, 0.9427], ["O", "4e", 0.4145, 0.5179, 0.137]], "relaxed_in": "r²SCAN+rVV10", "starting_structure": "a measured one from the Crystallography Open Database"}, "ground_state": {"method": "r²SCAN+rVV10", "program": "dft", "energy_above_hull_meV_per_atom": 71, "magnetic_order": "none"}, "notes_on_the_results": {"notes": ["Without the coupling, neither edge is a threefold level that lies clear of the other bands, so no split-off energy is given."]}, "run_times": {"this_property": ["r²SCAN single point, 2 runs (72 atoms): 10 s (18 k-points) and 21 s (60 k-points) on 16 vCPUs (AMD EPYC).", "r²SCAN single point with band energies, 3 runs (72 atoms, 18 k-points): from 13 s (bands at 10 k-points) to 27 s (bands at 46 k-points) on 16 vCPUs (AMD EPYC), summing to 54 s.", "r²SCAN+SOC single point with band energies (72 atoms, 18 k-points, with a search for the band edges over many further k-points): 36 s on 16 vCPUs (AMD EPYC).", "Together these used 32 vCPU-minutes."]}}